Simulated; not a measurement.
{"formula": "Sr2GdRuO6", "space_group": "C2/m", "property": "altermagnetism and spin splitting", "method": {"name": "r²SCAN", "program": "dft", "known_error": "Its classing of a given order agreed with a second analysis for all 137 antiferromagnets in our tests, so it is as sure as the calculated order and structure."}, "notes": ["These values belong to the calculated collinear order, which may well not be the real one, and another order would have others.", "The remaining notes are on the crystal's structure and ground state.", "A real form can lie above another if it is made at high pressure or temperature. DFT can also misrank two forms, as r²SCAN puts rutile above anatase, and hcp Co above bcc.", "r²SCAN can choose the wrong magnetic order, or give one to a crystal that really has none."], "caution": "The crystal's structure or ground state is in some doubt; see the notes after the results.", "structure": {"cell": {"a": 9.981, "b": 5.8, "c": 5.873, "beta": 124.83}, "sites": [["Sr", "4i", 0.2463, 0, 0.7342], ["Gd", "2a", 0, 0, 0], ["Ru", "2d", 0, 0.5, 0.5], ["O", "4i", 0.27, 0, 0.1867], ["O", "8j", 0.0468, 0.2642, 0.317]], "relaxed_in": "r²SCAN", "starting_structure": "a calculated one from the Materials Project"}, "values": {"is_altermagnet": false, "largest_spin_moment_within_a_sphere_μB": 6.81}, "ground_state": {"method": "r²SCAN", "program": "dft", "energy_above_hull_meV_per_atom": 6, "magnetic_order": "antiferromagnetic"}, "notes_on_the_results": {"notes": ["In the calculated order, Ru spins are opposed in half of the Ru–Ru pairs at 5.77 Å and in all at 5.80 Å. In the calculated order, Gd spins are opposed in half of the Gd–Gd pairs at 5.77 Å and in all at 5.80 Å. The real crystal's pattern can be another.", "It isn't an altermagnet, since a translation takes one spin's atoms to the other's, which makes the two spins' bands the same at every k-point. None of the orders that were searched is one.", "The remaining notes are on the crystal's structure and ground state.", "The crystal lies 6 meV per atom above another structure of this formula, one from the Materials Project in space group P2_1/c.", "Without a U, the gap in r²SCAN of a compound with moments on an open d shell can be several times too narrow.", "The ground state leaves out spin–orbit coupling, which is strong on Ru, and can change or remove the moments, and with them the order and any gap."]}}